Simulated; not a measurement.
{"material": "Ag(111) on BaF₂(110) (fluorite structure)", "family": "metal films on oxides and halides", "design": {"metal": "Ag(111)", "substrate": "BaF2(110)"}, "interface": "Ag(111) on BaF₂(110) (fluorite structure)", "metal_structure": "fcc", "model": "A clean film on a clean face, at 0 K. It is strained to a common cell with at least six of its atoms to a layer, and never to a smaller one or a multiple of that, even where the two lattices match, so it usually meets the face at many different sites. The work of adhesion is the work to part them, or twice the metal's surface energy if that is less. The contact angle follows from it by the Young–Dupré equation.", "method": "r²SCAN+rVV10 with PAW at 450 eV, in the DFT code. The learned potential PET-MAD searched for the face's reconstruction and the film's placing, and DFT relaxed the lowest that it found, with the ceramic's lower half held and the film's outer layers rigid. There is no dipole correction. Each material's crystal and surface energy, and an insulator's band edges, were calculated once beforehand, and aren't among this design's timed runs.", "check_against_measurements": {"summary": "The work of adhesion was compared with published wetting, mostly read at second hand (Harding 1970, Ogino 1973, Li 1992, Gladkikh 2015, and others). Nearly all is of liquid drops, whose works were divided by 0.78, the median ratio of the liquids' measured tensions to the calculated surface energies. On 46 pairs, changes were 0.73 J/m² off, against 0.84 for predicting none, but changes of substrate alone were no better than predicting none, and Fe, Co and Ni on silica came out about 1 J/m² too low. So the least change is supported only for a change of metal. A single contact angle, fitted to all pairs, does better, at 0.60. Pairs that reacted in the laboratory were left out, though some are allowed here, such as Ti on MgO. The angle was not scored, and the height and the barrier are unchecked. Three pairs that were found later, on Y₂O₃ and BaTiO₃, were missed by 0.4 to 0.6 J/m², and leave those figures nearly as they are. Only 16 of the listed crystals were compared, so the rest are unchecked, as are films of Sb, Bi and compounds.", "properties": {"work of adhesion": {"bar": "missed, with an error in a change of 0.73 J/m² where at most 0.45 was allowed, and 73% of signs right where 80% were needed", "least_change_taken_as_resolved": "0.8 J/m²"}}, "failed": {"a work of adhesion's change between two substrates": "an error in a change of 0.68 J/m², against a bar of 0.45 and 0.60 for predicting no change"}}, "work_of_adhesion_J_per_m2": 0.36, "work_to_part_J_per_m2": 0.36, "work_to_part_before_sides_relax_J_per_m2": 0.4, "work_to_part_by_PET_MAD_J_per_m2": 0.2, "given_back_as_sides_relax_J_per_m2": {"film": 0.02, "ceramic": 0.01}, "contact_angle_degrees": 135, "metal_surface_energy_J_per_m2": 1.24, "ceramic_surface_energy_mean_of_both_faces_J_per_m2": 0.6, "first_layer_above_highest_ceramic_atom_angstrom": 2.92, "first_layer_to_nearest_ceramic_atom": {"Ag–F": {"least_angstrom": 2.79, "mean_angstrom": 3.38, "film_atoms": 15, "film_atoms_near_the_least": 5, "near_means_within_angstrom": 0.35}, "Ag–Ba": {"least_angstrom": 3.28, "mean_angstrom": 3.82, "film_atoms": 15, "film_atoms_near_the_least": 5, "near_means_within_angstrom": 0.35}}, "in_the_top_angstrom_of_a_cell_of_the_bare_face": "2 F and 1 Ba", "area_angstrom2": 107.4, "film_principal_strains": [0.0079, -0.0124], "angle_as_laid_between_film_shortest_in_plane_bond_and_face_shortest_repeat_degrees": 25.2, "k_mesh": [4, 2, 1], "electron_barrier_with_HSE06_edges_eV": 4.2, "ceramic_HSE06_gap_on_its_mesh_eV": 8.87, "barrier_range_over_the_middle_atoms_eV": 0.54, "barrier_definition": "The bulk's HSE06 conduction edge, lined up on the electrostatic potential at the slab's middle atoms, less the slab's r²SCAN+rVV10 Fermi level. The range is the span of those atoms' line-ups. That span is between single sites of a thin, relaxed slab, and isn't the mean's error. In 173 test designs the innermost atoms alone moved the mean by at most about 0.25 eV.", "bulk_HSE06_and_r2SCAN_edges_seconds_on_16_CPUs": 5, "structure_relaxed_by_PET_MAD": {"cell_angstrom": [[4.357, 6.162, 0.0], [-13.071, 6.162, 0.0], [0.0, 0.0, 27.618]], "elements": ["F", "F", "F", "F", "Ba", "Ba", "Ba", "Ba", "F", "F", "F", "F", "F", "F", "F", "F", "Ba", "Ba", "Ba", "Ba", "F", "F", "F", "F", "F", "F", "F", "F", "Ba", "Ba", "Ba", "Ba", "F", "F", "F", "F", "F", "F", "F", "F", "Ba", "Ba", "Ba", "Ba", "F", "F", "F", "F", "Ag", "Ag", "Ag", "Ag", "Ag", "Ag", "Ag", "Ag", "Ag", "Ag", "Ag", "Ag", "Ag", "Ag", "Ag", "Ag", "Ag", "Ag", "Ag", "Ag", "Ag", "Ag", "Ag", "Ag", "Ag", "Ag", "Ag", "Ag", "Ag", "Ag", "Ag", "Ag", "Ag", "Ag", "Ag", "Ag", "Ag", "Ag", "Ag", "Ag", "Ag", "Ag", "Ag", "Ag", "Ag", "Ag", "Ag", "Ag", "Ag", "Ag", "Ag", "Ag", "Ag", "Ag", "Ag", "Ag", "Ag", "Ag", "Ag", "Ag"], "positions_angstrom": [[-6.535, 7.587, 5.513], [-2.178, 7.587, 5.513], [-10.891, 7.587, 5.513], [-2.178, 1.425, 5.513], [-8.714, 6.162, 5.547], [-4.357, 6.162, 5.547], [4.356, 6.162, 5.547], [-0.001, 6.162, 5.547], [-6.533, 10.894, 5.5], [-6.533, 4.732, 5.5], [2.181, 4.732, 5.5], [-2.176, 4.732, 5.5], [-8.714, 10.783, 7.596], [-8.714, 4.621, 7.596], [-0.0, 4.621, 7.596], [-4.357, 4.621, 7.596], [-6.535, 9.242, 7.596], [-6.535, 3.081, 7.596], [2.178, 3.081, 7.596], [-2.178, 3.081, 7.596], [-8.714, 7.702, 7.596], [-4.357, 7.702, 7.596], [-0.0, 1.54, 7.596], [-0.0, 7.702, 7.596], [-6.517, 7.68, 9.79], [-2.184, 7.676, 9.824], [-10.898, 7.713, 9.809], [-2.185, 1.545, 9.839], [-8.714, 6.156, 9.848], [-4.368, 6.141, 9.885], [0.01, 0.019, 9.878], [0.003, 6.163, 9.888], [-6.549, 10.796, 9.791], [-6.524, 4.604, 9.82], [2.182, 4.648, 9.818], [-2.17, 4.62, 9.842], [-8.667, 10.755, 12.029], [-8.727, 4.502, 11.924], [0.016, 4.574, 12.079], [-4.391, 4.507, 12.062], [-6.542, 9.237, 11.827], [-2.22, 9.213, 11.871], [2.221, 3.109, 11.858], [-2.171, 3.081, 11.895], [-8.712, 7.804, 11.904], [-4.398, 7.719, 12.051], [0.043, 1.659, 12.034], [-0.001, 7.761, 12.072], [-5.625, 12.997, 14.968], [-5.926, 15.869, 15.126], [-2.972, 11.798, 14.97], [-3.289, 14.642, 15.057], [-7.959, 11.332, 14.866], [-0.347, 10.572, 14.866], [-0.63, 13.455, 14.849], [-5.288, 10.154, 15.018], [2.225, 9.308, 15.158], [1.955, 12.199, 14.982], [-2.671, 8.92, 15.137], [4.816, 8.043, 14.897], [4.54, 10.936, 14.819], [-0.08, 7.669, 14.831], [2.496, 6.416, 14.987], [-6.269, 11.477, 17.363], [-6.552, 14.333, 17.4], [-3.638, 10.27, 17.423], [-3.937, 13.117, 17.392], [-4.214, 16.009, 17.408], [-0.981, 9.016, 17.369], [-1.301, 11.893, 17.32], [-1.587, 14.75, 17.371], [1.585, 7.77, 17.41], [1.294, 10.687, 17.412], [1.008, 13.531, 17.399], [4.205, 6.547, 17.337], [3.944, 9.431, 17.375], [3.638, 12.303, 17.311], [6.22, 11.084, 17.4], [-6.914, 9.954, 19.765], [-7.204, 12.83, 19.765], [-4.3, 8.722, 19.765], [-4.59, 11.598, 19.765], [-4.881, 14.473, 19.765], [-1.686, 7.49, 19.765], [-1.976, 10.365, 19.765], [-2.267, 13.24, 19.765], [0.928, 6.258, 19.765], [0.638, 9.133, 19.765], [0.348, 12.008, 19.765], [3.542, 5.025, 19.765], [3.252, 7.901, 19.765], [2.962, 10.776, 19.765], [5.576, 9.544, 19.765], [-5.558, 12.967, 22.118], [-5.849, 15.842, 22.118], [-2.944, 11.734, 22.118], [-3.235, 14.61, 22.118], [-7.882, 11.324, 22.118], [-0.33, 10.502, 22.118], [-0.621, 13.377, 22.118], [-5.268, 10.091, 22.118], [2.284, 9.27, 22.118], [1.993, 12.145, 22.118], [-2.654, 8.859, 22.118], [4.898, 8.038, 22.118], [4.608, 10.913, 22.118], [-0.04, 7.627, 22.118], [2.574, 6.394, 22.118]]}, "structure_relaxed_by_DFT": {"cell_angstrom": [[4.357, 6.162, 0.0], [-13.071, 6.162, 0.0], [0.0, 0.0, 27.618]], "elements": ["F", "F", "F", "F", "Ba", "Ba", "Ba", "Ba", "F", "F", "F", "F", "F", "F", "F", "F", "Ba", "Ba", "Ba", "Ba", "F", "F", "F", "F", "F", "F", "F", "F", "Ba", "Ba", "Ba", "Ba", "F", "F", "F", "F", "F", "F", "F", "F", "Ba", "Ba", "Ba", "Ba", "F", "F", "F", "F", "Ag", "Ag", "Ag", "Ag", "Ag", "Ag", "Ag", "Ag", "Ag", "Ag", "Ag", "Ag", "Ag", "Ag", "Ag", "Ag", "Ag", "Ag", "Ag", "Ag", "Ag", "Ag", "Ag", "Ag", "Ag", "Ag", "Ag", "Ag", "Ag", "Ag", "Ag", "Ag", "Ag", "Ag", "Ag", "Ag", "Ag", "Ag", "Ag", "Ag", "Ag", "Ag", "Ag", "Ag", "Ag", "Ag", "Ag", "Ag", "Ag", "Ag", "Ag", "Ag", "Ag", "Ag", "Ag", "Ag", "Ag", "Ag", "Ag", "Ag"], "positions_angstrom": [[-6.535, 7.587, 5.513], [-2.178, 7.587, 5.513], [-10.891, 7.587, 5.513], [-2.178, 1.425, 5.513], [-8.714, 6.162, 5.547], [-4.357, 6.162, 5.547], [4.356, 6.162, 5.547], [-0.001, 6.162, 5.547], [-6.533, 10.894, 5.5], [-6.533, 4.732, 5.5], [2.181, 4.732, 5.5], [-2.176, 4.732, 5.5], [-8.714, 10.783, 7.596], [-8.714, 4.621, 7.596], [0.0, 4.621, 7.596], [-4.357, 4.621, 7.596], [-6.535, 9.242, 7.596], [-6.535, 3.081, 7.596], [2.178, 3.081, 7.596], [-2.178, 3.081, 7.596], [-8.714, 7.702, 7.596], [-4.357, 7.702, 7.596], [0.0, 1.54, 7.596], [0.0, 7.702, 7.596], [-6.525, 7.688, 9.785], [-2.176, 7.688, 9.809], [-10.891, 7.702, 9.784], [-2.201, 1.546, 9.814], [-8.715, 6.16, 9.857], [-4.363, 6.151, 9.885], [0.0, 0.012, 9.866], [-0.001, 6.166, 9.9], [-6.542, 10.796, 9.778], [-6.529, 4.616, 9.798], [2.16, 4.64, 9.795], [-2.166, 4.624, 9.82], [-8.707, 10.72, 11.929], [-8.724, 4.523, 11.919], [0.012, 4.581, 12.075], [-4.377, 4.523, 11.992], [-6.548, 9.247, 11.828], [-2.207, 9.236, 11.853], [2.198, 3.087, 11.835], [-2.173, 3.084, 11.871], [-8.717, 7.79, 11.918], [-4.385, 7.752, 11.993], [0.011, 1.657, 11.926], [-0.004, 7.768, 12.064], [-5.593, 13.034, 14.976], [-5.873, 15.91, 15.109], [-2.968, 11.803, 14.982], [-3.268, 14.664, 15.066], [-7.913, 11.372, 14.962], [-0.348, 10.582, 14.92], [-0.638, 13.46, 14.909], [-5.284, 10.17, 15.037], [2.248, 9.339, 15.151], [1.96, 12.218, 14.995], [-2.68, 8.931, 15.131], [4.856, 8.084, 14.986], [4.568, 10.963, 14.847], [-0.067, 7.692, 14.862], [2.531, 6.452, 15.0], [-6.274, 11.49, 17.346], [-6.56, 14.346, 17.361], [-3.644, 10.277, 17.391], [-3.944, 13.124, 17.362], [-4.22, 16.011, 17.391], [-0.991, 9.021, 17.346], [-1.314, 11.901, 17.316], [-1.593, 14.762, 17.358], [1.573, 7.778, 17.366], [1.282, 10.694, 17.378], [0.999, 13.538, 17.369], [4.188, 6.552, 17.35], [3.93, 9.442, 17.369], [3.627, 12.31, 17.297], [6.206, 11.089, 17.354], [-6.92, 9.935, 19.701], [-7.21, 12.81, 19.701], [-4.305, 8.703, 19.701], [-4.596, 11.578, 19.701], [-4.886, 14.453, 19.701], [-1.691, 7.47, 19.701], [-1.982, 10.346, 19.701], [-2.272, 13.221, 19.701], [0.923, 6.238, 19.701], [0.632, 9.114, 19.701], [0.342, 11.989, 19.701], [3.537, 5.006, 19.701], [3.246, 7.881, 19.701], [2.956, 10.756, 19.701], [5.57, 9.524, 19.701], [-5.564, 12.947, 22.054], [-5.854, 15.823, 22.054], [-2.95, 11.715, 22.054], [-3.24, 14.59, 22.054], [-7.888, 11.304, 22.054], [-0.336, 10.483, 22.054], [-0.626, 13.358, 22.054], [-5.274, 10.072, 22.054], [2.278, 9.25, 22.054], [1.988, 12.126, 22.054], [-2.66, 8.84, 22.054], [4.892, 8.018, 22.054], [4.602, 10.893, 22.054], [-0.045, 7.607, 22.054], [2.569, 6.375, 22.054]]}, "run_times": ["search of a film's placings with PET-MAD (108 atoms): 60 s on 16 vCPUs (AMD EPYC).", "r²SCAN+rVV10 relaxation of a slab, 5 runs (48 to 108 atoms): 63 to 256 s each on 16 vCPUs (AMD EPYC).", "r²SCAN+rVV10 levels of a slab (108 atoms): 96 s on 16 vCPUs (AMD EPYC)."]}